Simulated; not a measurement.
{"formula": "Cd(VO)2(PO4)2", "space_group": "P2_1/c", "property": "magnetic ground state among collinear orders", "method": {"name": "r²SCAN+U (U = 1 eV on V)", "program": "dft", "known_error": "On oxides and halides with a U in our tests, it told rightly whether a magnet has a net moment or is an antiferromagnet in 158 of 184, missed measured ordered moments by 0.3 μB on average, and gave an order to 10 of 11 that really have none. Its competing phases and elements may have used any of our builds. Put on one zero, their energies agreed within 0.13 meV per atom in nine of ten, but about one magnetic run in fifty ended in another state."}, "notes": ["The moments are spins alone, and a site's is that within a sphere whose radius is about 0.4 of its atom's shortest bond.", "A label such as V1 counts that element's sites, in the structure's order.", "A U can give moments to a compound with one d electron that really has none, as it does the metal SrVO₃, and VO₂, whose ions really pair."], "caution": "Some of these results are doubtful; see the notes after them.", "values": {"magnetic_order": "ferromagnetic", "kind_of_order_is_decided_in_this_method": false, "net_moment_μB_per_formula_unit": 2.0, "magnetisation_T": 0.13, "site_moments_μB": {"V1": 0.73, "V2": 0.73, "O3": -0.12, "O4": -0.11}, "list_of_orders": [{"order": "spins opposed in none of the V1–V1 pairs at 3.46 Å, none of the V1–V2 pairs at 3.60 Å, all at 4.45 Å and none at 5.19 Å", "energy_meV_per_magnetic_atom": -0.5}, {"order": "spins opposed in all of the V1–V1 pairs at 3.46 Å, none of the V1–V2 pairs at 3.60 Å, all at 4.45 Å and none at 5.19 Å", "energy_meV_per_magnetic_atom": -0.4}, {"order": "spins opposed in none of the V1–V1 pairs at 3.46 Å, all of the V1–V2 pairs at 3.60 Å, none at 4.45 Å and all at 5.19 Å", "energy_meV_per_magnetic_atom": -0.3}, {"order": "parallel spins", "energy_meV_per_magnetic_atom": 0}]}, "structure": {"cell": {"a": 5.179, "b": 7.963, "c": 17.224, "beta": 92.83}, "sites": [["Cd", "4e", 0.0944, 0.2239, 0.1829], ["V", "4e", 0.1583, 0.6258, 0.569], ["V", "4e", 0.457, 0.0332, 0.3518], ["P", "4e", 0.3348, 0.0628, 0.8151], ["P", "4e", 0.3595, 0.2323, 0.5154], ["O", "4e", 0.0949, 0.0109, 0.8596], ["O", "4e", 0.1353, 0.1371, 0.0111], ["O", "4e", 0.2051, 0.6951, 0.1103], ["O", "4e", 0.2321, 0.5926, 0.8171], ["O", "4e", 0.3016, 0.5203, 0.2352], ["O", "4e", 0.3225, 0.2452, 0.3002], ["O", "4e", 0.3257, 0.106, 0.4496], ["O", "4e", 0.3278, 0.1437, 0.5951], ["O", "4e", 0.3828, 0.6771, 0.4847], ["O", "4e", 0.4141, 0.5078, 0.642]], "relaxed_in": "r²SCAN+U (U = 1 eV on V)", "starting_structure": "a measured one from the Crystallography Open Database"}, "ground_state": {"method": "r²SCAN+U", "program": "dft", "energy_above_hull_meV_per_atom": 0}, "notes_on_the_results": {"notes": ["By their coarse meshes of k-points, the list's energies can be several meV off.", "The lowest orders that were compared lie within 1 meV per magnetic atom of each other, so in this method the crystal would order only below about 10 K, if at all, unless other pairs of spins couple more strongly.", "The magnetic order is undecided, since the lowest states are too close to rank with confidence. One of them has opposed spins and no net moment, and the values are for another.", "No state is clearly lower than this one, of those found from 49 collinear starts. The list's distances and energies, per V, are from rougher runs with fewer k-points, on the structure relaxed from parallel spins. With the full k-points, and relaxed only where that promised a gain, the best other state lies 0.5 meV per V lower. That is so slight that parallel spins are shown by convention. The gap depends on the order: in r²SCAN+U and on the same k-points, another state, with opposed spins and no net moment, has a gap that is 0.17 eV wider. In the rougher runs, an opposed order at −0.3 meV per V has a gap in r²SCAN+U that is 0.29 eV wider than parallel spins'. The list leaves out further states, from −0.3 up.", "The electrons with a U may settle in several states, and this is the lowest that a search found in this cell."]}}